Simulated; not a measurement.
{"formula": "HfZr5Rh6", "space_group": "C2/m", "property": "electric field gradients and quadrupole couplings", "method": {"name": "r²SCAN", "program": "dft", "known_error": "In our tests on 74 crystals, 83 quadrupole couplings of various elements lay typically 10% from the measured ones, and within 25% four times in five, though small ones can be far off."}, "notes": ["The gradients are for atoms at rest. Vzz is the tensor's principal value of largest size. A coupling is the size of eQVzz/h, for the isotope's tabulated quadrupole moment Q (Stone, IAEA, INDC(NDS)-0833, 2021). A site's number counts its element's sites in the structure's order.", "Spin–orbit coupling is left out, which can move the gradients at and beside Hf. In our tests it moved some heavy elements' by next to nothing, and Bi's in Bi₂Se₃ by over half."], "values": {"sites": {"Hf": {"Vzz_1e21_V_per_m2": -6.66, "asymmetry": 0.41, "Vzz_axis": "at 37° to its shortest bond (to Rh)", "isotope": "177Hf", "quadrupole_coupling_size_MHz": 543, "highest_NQR_line_MHz": 114}, "Zr1": {"Vzz_1e21_V_per_m2": -3.39, "asymmetry": 0.41, "isotope": "91Zr", "quadrupole_coupling_size_MHz": 14.4, "highest_NQR_line_MHz": 4.19}, "Zr2": {"Vzz_1e21_V_per_m2": 2.81, "asymmetry": 0.47, "isotope": "91Zr", "quadrupole_coupling_size_MHz": 12.0, "highest_NQR_line_MHz": 3.45}, "Zr3": {"Vzz_1e21_V_per_m2": 2.82, "asymmetry": 0.31, "isotope": "91Zr", "quadrupole_coupling_size_MHz": 12.0, "highest_NQR_line_MHz": 3.54}, "Rh1": {"Vzz_1e21_V_per_m2": 5.12, "asymmetry": 0.05}, "Rh2": {"Vzz_1e21_V_per_m2": 5.23, "asymmetry": 0.12}, "Rh3": {"Vzz_1e21_V_per_m2": -10.4, "asymmetry": 0.03}}}, "structure": {"cell": {"a": 15.442, "b": 4.353, "c": 6.562, "beta": 102.26}, "sites": [["Hf", "2a", 0, 0, 0], ["Zr", "2c", 0, 0, 0.5], ["Zr", "4i", 0.3239, 0, 0.4118], ["Zr", "4i", 0.325, 0, 0.9127], ["Rh", "4i", 0.1435, 0, 0.3212], ["Rh", "4i", 0.1436, 0, 0.8224], ["Rh", "4i", 0.5001, 0, 0.2469]], "relaxed_in": "r²SCAN", "starting_structure": "a guess, made by putting other elements into another crystal's structure, and relaxing or resizing it with learned potentials"}, "ground_state": {"method": "r²SCAN", "program": "dft", "energy_above_hull_meV_per_atom": 0, "magnetic_order": "none"}, "notes_on_the_results": {"notes": ["At Zr1, Zr2, Zr3, Rh1, Rh2 and Rh3, a coarser mesh of k-points may change the gradient by up to a quarter, or by 0.04 × 10²¹ V/m² where it is small."]}, "run_times": {"this_property": ["r²SCAN single point with electric field gradients, 2 runs (12 atoms): 23 s (540 k-points) and 37 s (1,024 k-points) on 16 vCPUs (AMD EPYC)."]}}